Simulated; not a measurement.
{"formula": "VSbF5", "space_group": "C2/c", "property": "altermagnetism and spin splitting", "method": {"name": "r²SCAN+U (U = 1 eV on V)", "program": "dft", "known_error": "Its classing of a given order agreed with a second analysis for all 137 antiferromagnets in our tests, and r²SCAN overstated the largest splitting by 40% in the one metal that we set against photoemission (Yang et al., arXiv:2405.12575)."}, "notes": ["These values belong to the calculated collinear order, which may well not be the real one, and another order would have others.", "In the calculated order, spins are opposed in all of the V–V pairs at 3.97 Å and in none at 5.41 Å. The real crystal's pattern can be another.", "The remaining notes are on the crystal's structure and ground state.", "In our tests on five chlorides and bromides, the gap in r²SCAN with a U was up to 1.5 eV too narrow. We have tested no fluoride, whose gap may be several eV too narrow.", "r²SCAN+U can choose the wrong magnetic order, or give one to a crystal that really has none."], "caution": "Some of these results are doubtful; see the notes after them.", "structure": {"cell": {"a": 8.434, "b": 6.785, "c": 7.943, "beta": 110.19}, "sites": [["V", "4a", 0, 0, 0], ["Sb", "4e", 0, 0.4957, 0.25], ["F", "4e", 0, 0.0688, 0.25], ["F", "8f", 0.0486, 0.3025, 0.5902], ["F", "8f", 0.2438, 0.4342, 0.9092]], "relaxed_in": "r²SCAN+U (U = 1 eV on V)", "starting_structure": "a calculated one from the Alexandria database"}, "values": {"is_altermagnet": true, "largest_spin_moment_within_a_sphere_μB": 2.24, "wave_type": "d", "mean_splitting_in_the_top_1_eV_of_filled_states_eV": 0.004, "mean_splitting_in_the_bottom_1_eV_of_empty_states_eV": 0.022, "largest_splitting_in_those_filled_states_eV": 0.02, "is_clearly_below_other_sorts_of_order": false, "best_other_order_less_best_altermagnet_meV_per_magnetic_atom": -0.1}, "ground_state": {"method": "r²SCAN+U", "program": "dft", "energy_above_hull_meV_per_atom": 135, "magnetic_order": "antiferromagnetic"}, "notes_on_the_results": {"notes": ["It is an altermagnet, of d-wave type. No translation or inversion takes one spin's atoms to the other's, but a twofold rotation does. So the two spins' bands are split, with a sign that changes across two surfaces through Γ. Of the orders that were searched, the best that isn't an altermagnet lies within 0.5 meV per V of it, which is too close to rank. That compares the best order of each sort on the structure and k-points of the search's rougher runs, and so leaves out what each gains by relaxing. An order that alternates from cell to cell is no altermagnet. For each of the 5 distinct ways to double the cell, the one that is most like this order was also run, with no atom moved from this order's own relaxed structure. The lowest of those, which alternates across the (110) planes, lies within 0.5 meV per V of it, which is too close to rank. The energy that is given for the best other order counts the lowest of the doubled cells too.", "The splittings leave out spin–orbit coupling, and are between each band and the same band of the other spin at its k-point. A mean splitting is over a mesh of 1,009 k-points that is skewed to keep off the planes where symmetry allows no splitting. The largest splitting found in the top 1 eV of the filled states is 0.020 eV, between −0.35 and −0.33 eV from the valence top, at the zone-boundary point k = (0.5, 0.5, −0.5). Bands are paired in order of energy, which understates a splitting where they cross. Here k is in the reciprocal axes of the conventional cell."]}, "run_times": {"this_property": ["r²SCAN+U single point with band energies (14 atoms, 180 k-points, bands at 504 k-points, spin-polarised): 54 s on 16 vCPUs (Intel Xeon).", "r²SCAN+U single point, 6 runs (spin-polarised): from 15 s (14 atoms, 128 k-points) to 33 s (28 atoms, 64 k-points) on 16 vCPUs (AMD EPYC), summing to 2.2 min.", "Together these used 50 vCPU-minutes."]}}